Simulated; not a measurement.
{"material": "MgCl₂ on HfS₂, antiparallel", "series": ["One layer on HfS₂, antiparallel, on a common lattice: the upper layer changes", "MgCl₂ on one layer, antiparallel, on a common lattice: the lower layer changes"], "method": "Plane-wave PAW DFT in VASP, with static nuclei and a dipole correction, for a free-standing stack. It's relaxed in r²SCAN+rVV10 at 380 eV and 12×12 k-points, and again in each of rev-vdW-DF2, optB86b-vdW and LDA, on that method's own lattice. The layers are strained to one lattice, at which their tensions cancel, so there is no moiré. HSE06-D3(BJ) gives single points on the r²SCAN+rVV10 structures, at 350 eV and 9×9 k-points. Levels are generalised Kohn–Sham ones, on the mesh and the lines of symmetry, or for HSE06 on its mesh and at the main method's edges and valleys. Spin–orbit coupling is left out unless it's named, and starts with spin were tried in r²SCAN+rVV10. Each layer's type of structure is assumed, and it may never have been made in that form. The whole upper layer is shifted along the cell's long diagonal, and at each shift only its mean place in the plane is held. Each stacking keeps its symmetry, which in the hollows is threefold. Barriers and stresses are read from a Fourier series through those energies and slopes. Real bilayers switch by moving their walls, so the barrier gives no coercive field. The FFT grids are set by hand, so that compared runs share them, and VASP warns wherever one is under its accurate size.", "definitions": "In the eclipsed stacking the facing anions lie over each other, and the hollow ones are a third and two thirds of the cell's long diagonal from it. A stacking's letters are its planes' sites from the bottom, with capitals for the anions and a space between layers. Two layers are parallel if the sites run the same way from the first plane of each to its second. The binding energy is against the layers alone on the same lattice, per area of one interface, and a spacing is between the facing planes of atoms. The potential's step is the electrostatic potential in the vacuum above less that below, and so is positive where the dipole points up. An electron's vacuum level is that much higher below than above. The polarisation is the dipole per area, which is ε₀ times the step. The moved electrons are those that cross the middle of a gap as the layers are put together.", "known_errors": ["Against measurements, r²SCAN+rVV10's mean absolute error, as a share of their mean, is 16% for the steps of BN's and four dichalcogenides' parallel stacks of 2 to 6 layers (chiefly Wang et al., arXiv:2108.07659, and Cao et al., arXiv:2407.20303; 14 values, mostly too low; 18% in changes between like cases, with 13 of 16 the right way; mark met); 2.8% for a BN bilayer's steps up to 1.7 GPa (arXiv:2609.30491; 5 values, mostly too high; 13% in changes between like cases, with 10 of 10 the right way; mark met); 6% for the splittings at K between the layers of WSe₂ (2 values; 36% in changes between like cases, with 1 of 1 the right way; mark met); 7% for bilayers' shear modes (10 values, mostly too low; 29% in changes between like cases, with 4 of 4 the right way; mark met); 6% for their breathing modes (7 values, mostly too low; 48% in changes between like cases, with 5 of 5 the right way; mark met); 51% for a shear wall's width in WS₂ (Weston et al., arXiv:1911.12664, who don't define it; 1 value, too high; mark missed); 0.3% for hexagonal layers' lattice constants, against their bulk crystals' (11 values, mostly too high; 2.2% in changes between like cases, with 53 of 53 the right way; mark met); 1.6% for the distances between layers' middles, against their bulk crystals' (13 values, mostly too high; 3.4% in changes between like cases, with 67 of 67 the right way; mark met). The marks are our own, and were set beforehand.", "Barriers and binding energies weren't checked against measurements. In an early sample of these bilayers, the bridge's energy differs from the RPA's by 6% (40 cases, and 30% at worst) in r²SCAN+rVV10, and by 77% (40 cases, mostly above, and 124% at worst) in HSE06-D3(BJ). Neither the RPA nor HSE06-D3(BJ) has its own spacings, on which that energy depends steeply.", "The LDA has no long-range dispersion. Its binding energies in an early sample of bilayers differ from r²SCAN+rVV10's by 34% (144 cases, mostly below, and 50% at worst).", "In an early sample, Quantum ESPRESSO differs from VASP by 7% (47 cases, mostly below, and at worst −9.9 against +1.9 mV) in the step, and 11% (56 cases, mostly below, and 18% at worst) in the bridge's energy. Each such percentage is the sum of the differences' sizes over the sum of the values'. A later case can differ by more than the sample's worst.", "A Janus layer's own step differs between the codes through Quantum ESPRESSO's potentials, which were made for PBE. In one MoSSe layer its step is 11% under VASP's with PseudoDojo's and 5% over with SG15's, while harder potentials move VASP's by under 2%.", "Band edges and gaps weren't checked against measurements. These methods' gaps, HSE06's included, are usually under a free layer's quasiparticle gap."], "layers_from_the_bottom": [{"layer": "HfS₂", "structure": "octahedral (T)", "r²SCAN+rVV10": {"own_lattice_constant_A": 3.627, "strain_percent": -0.14, "size_of_its_own_step_V": 0.0}}, {"layer": "MgCl₂", "structure": "octahedral (T)", "r²SCAN+rVV10": {"own_lattice_constant_A": 3.613, "strain_percent": 0.26, "size_of_its_own_step_V": 0.0}}], "symmetry": "The two hollow stackings aren't related by symmetry, so they can differ in energy, and their dipoles needn't be opposite.", "lattice_constant_A": {"r²SCAN+rVV10": 3.622, "rev-vdW-DF2": 3.622, "optB86b-vdW": 3.617, "LDA": 3.563}, "binding_energy_in_the_lower_hollow_meV_per_A2": {"r²SCAN+rVV10": 13.34, "LDA": 8.35}, "stackings": {"first hollow": {"sites": "AbC AcB", "spacing_A": {"r²SCAN+rVV10": 3.106, "rev-vdW-DF2": 3.062, "optB86b-vdW": 3.066, "LDA": 2.93}, "potential's_step_mV": {"r²SCAN+rVV10": 76.9, "rev-vdW-DF2": 92.0, "optB86b-vdW": 90.1, "LDA": 117.2, "HSE06-D3(BJ)": 54.9}, "upward_force_left_on_the_upper_layer_eV_per_A_per_cell": {"HSE06-D3(BJ)": -0.057}, "electrons_moved_up_1e12_per_cm2": {"r²SCAN+rVV10": [-1.96]}, "shear_mode_of_rigid_layers_per_cm": {"r²SCAN+rVV10": 18.5, "rev-vdW-DF2": 18.4, "optB86b-vdW": 18.5, "LDA": 19.6}, "breathing_mode_of_rigid_layers_per_cm": {"r²SCAN+rVV10": 38.0, "rev-vdW-DF2": 38.7, "optB86b-vdW": 38.8, "LDA": 39.9}, "gap_eV": {"r²SCAN+rVV10": 1.597, "rev-vdW-DF2": 1.199, "rev-vdW-DF2 with spin–orbit coupling": 1.12, "optB86b-vdW": 1.195, "LDA": 0.959, "HSE06": 2.074}, "valence_and_conduction_edges_against_the_vacuum_above_eV": {"r²SCAN+rVV10": [-6.639, -5.042], "rev-vdW-DF2": [-6.44, -5.242], "rev-vdW-DF2 with spin–orbit coupling": [-6.367, -5.246], "optB86b-vdW": [-6.402, -5.207], "LDA": [-6.287, -5.329], "HSE06": [-6.956, -4.882]}, "their_places": {"r²SCAN+rVV10": ["Γ, with 100% and 0% on the layers from the bottom", "M, with 100% and 0% on the layers from the bottom"], "rev-vdW-DF2 with spin–orbit coupling": ["Γ, with 100% and 0% on the layers from the bottom", "M, with 100% and 0% on the layers from the bottom"], "HSE06": ["Γ, with 100% and 0% on the layers from the bottom", "M, with 100% and 0% on the layers from the bottom"]}}, "second hollow": {"sites": "AbC BaC", "energy_over_the_first_hollow_meV_per_cell": {"r²SCAN+rVV10": 6.2, "rev-vdW-DF2": 7.2, "optB86b-vdW": 7.01, "LDA": 10.4, "HSE06-D3(BJ)": 8.12}, "spacing_A": {"r²SCAN+rVV10": 3.158, "rev-vdW-DF2": 3.117, "optB86b-vdW": 3.118, "LDA": 3.008}, "potential's_step_mV": {"r²SCAN+rVV10": 70.0, "rev-vdW-DF2": 74.9, "optB86b-vdW": 74.2, "LDA": 81.2, "HSE06-D3(BJ)": 53.8}, "upward_force_left_on_the_upper_layer_eV_per_A_per_cell": {"HSE06-D3(BJ)": -0.059}, "electrons_moved_up_1e12_per_cm2": {"r²SCAN+rVV10": [-1.66]}, "shear_mode_of_rigid_layers_per_cm": {"r²SCAN+rVV10": 15.9, "rev-vdW-DF2": 15.4, "optB86b-vdW": 15.7, "LDA": 14.7}, "breathing_mode_of_rigid_layers_per_cm": {"r²SCAN+rVV10": 37.1, "rev-vdW-DF2": 37.7, "optB86b-vdW": 38.1, "LDA": 37.7}, "gap_eV": {"r²SCAN+rVV10": 1.593, "rev-vdW-DF2": 1.194, "rev-vdW-DF2 with spin–orbit coupling": 1.116, "optB86b-vdW": 1.191, "LDA": 0.951, "HSE06": 2.071}, "valence_and_conduction_edges_against_the_vacuum_above_eV": {"r²SCAN+rVV10": [-6.64, -5.047], "rev-vdW-DF2": [-6.45, -5.256], "rev-vdW-DF2 with spin–orbit coupling": [-6.377, -5.261], "optB86b-vdW": [-6.411, -5.22], "LDA": [-6.311, -5.36], "HSE06": [-6.952, -4.881]}, "their_places": {"r²SCAN+rVV10": ["Γ, with 100% and 0% on the layers from the bottom", "M, with 100% and 0% on the layers from the bottom"], "rev-vdW-DF2 with spin–orbit coupling": ["Γ, with 100% and 0% on the layers from the bottom", "M, with 100% and 0% on the layers from the bottom"], "HSE06": ["Γ, with 100% and 0% on the layers from the bottom", "M, with 100% and 0% on the layers from the bottom"]}}, "bridge": {"sites": "midway between the hollows", "energy_over_the_first_hollow_meV_per_cell": {"r²SCAN+rVV10": 13.78, "LDA": 14.96, "HSE06-D3(BJ)": 17.9}, "spacing_A": {"r²SCAN+rVV10": 3.218, "LDA": 3.068}, "potential's_step_mV": {"r²SCAN+rVV10": 77.8, "LDA": 107.3, "HSE06-D3(BJ)": 59.1}, "upward_force_left_on_the_upper_layer_eV_per_A_per_cell": {"HSE06-D3(BJ)": -0.055}}, "eclipsed": {"sites": "AbC CbA", "energy_over_the_first_hollow_meV_per_cell": {"r²SCAN+rVV10": 55.4, "rev-vdW-DF2": 54.13, "optB86b-vdW": 56.79, "LDA": 45.83, "HSE06-D3(BJ)": 75.77}, "spacing_A": {"r²SCAN+rVV10": 3.666, "rev-vdW-DF2": 3.589, "optB86b-vdW": 3.584, "LDA": 3.514}, "potential's_step_mV": {"r²SCAN+rVV10": 79.2, "rev-vdW-DF2": 102.0, "optB86b-vdW": 102.6, "LDA": 117.4, "HSE06-D3(BJ)": 64.3}, "upward_force_left_on_the_upper_layer_eV_per_A_per_cell": {"HSE06-D3(BJ)": -0.055}}}, "sliding_between_the_hollows": {"change_in_the_step_from_the_first_to_the_second_mV": {"r²SCAN+rVV10": -6.9, "rev-vdW-DF2": -17.1, "optB86b-vdW": -15.9, "LDA": -35.9, "HSE06-D3(BJ)": -1.1}, "half_the_change_in_polarisation_pC_per_m": {"r²SCAN+rVV10": 0.03, "rev-vdW-DF2": 0.076, "optB86b-vdW": 0.07, "LDA": 0.159, "HSE06-D3(BJ)": 0.005}, "methods_agree_on_that_change's_sign": "yes", "methods_agree_on_the_lower_hollow": "yes", "barrier_from_the_lower_hollow_meV_per_cell": {"r²SCAN+rVV10": 13.95, "LDA": 15.53}, "barrier_from_the_lower_hollow_meV_per_A2": {"r²SCAN+rVV10": 1.228, "LDA": 1.413}, "barrier_from_the_higher_hollow_meV_per_cell": {"r²SCAN+rVV10": 7.74, "LDA": 5.13}, "largest_shear_stress_out_of_the_lower_hollow_MPa": {"r²SCAN+rVV10": 275.0, "rev-vdW-DF2": 275.0, "optB86b-vdW": 280.0, "LDA": 307.0}}, "r²SCAN+rVV10_along_the_long_diagonal": {"shift_from_the_eclipsed_stacking_A": [0.0, 1.046, 2.091, 2.614, 3.137, 3.66, 4.182, 5.228], "energy_meV_per_cell": [55.4, 35.23, 0.0, 7.21, 13.78, 11.11, 6.2, 36.1], "spacing_A": [3.666, 3.436, 3.106, 3.166, 3.218, 3.195, 3.158, 3.446], "potential's_step_mV": [79.2, 81.5, 76.9, 78.5, 77.8, 73.5, 70.0, 79.2]}, "r²SCAN+rVV10_structure_in_the_first_hollow": {"cell_A": [[3.1369, -1.8111, 0.0], [3.1369, 1.8111, 0.0], [0.0, 0.0, 23.0]], "fractional_positions": {"S": "0.0000 0.0000 0.3105; 0.6667 0.6667 0.4357", "Hf": "0.3333 0.3333 0.3731", "Cl": "0.0000 0.0000 0.5708; 0.3333 0.3333 0.6895", "Mg": "0.6667 0.6667 0.6301"}}, "run_times": ["r²SCAN+rVV10 relaxation in VASP, 13 runs (3 to 6 atoms): 53 to 427 s each on 8 vCPUs (AMD EPYC, Intel Xeon).", "r²SCAN+rVV10 relaxation in VASP, 8 runs (3 to 6 atoms): 103 to 591 s each on 16 vCPUs (AMD EPYC).", "r²SCAN+rVV10 single point and bands in VASP, 2 runs (6 atoms): 195 to 236 s each on 16 vCPUs (AMD EPYC).", "r²SCAN+rVV10 single points in VASP, 2 runs (6 atoms): 335 to 521 s each on 8 vCPUs (Intel Xeon).", "rev-vdW-DF2 relaxation in VASP, 18 runs (3 to 6 atoms): 36 to 333 s each on 8 vCPUs (AMD EPYC, Intel Xeon).", "rev-vdW-DF2 single point and bands in VASP, 2 runs (6 atoms): 71 to 174 s each on 8 vCPUs (AMD EPYC).", "rev-vdW-DF2 single point and bands with spin–orbit coupling in VASP, 2 runs (6 atoms): 345 to 368 s each on 16 vCPUs (AMD EPYC, Intel Xeon).", "rev-vdW-DF2 single points in VASP, 2 runs (6 atoms): 260 to 263 s each on 8 vCPUs (AMD EPYC).", "optB86b-vdW relaxation in VASP, 18 runs (3 to 6 atoms): 38 to 323 s each on 8 vCPUs (AMD EPYC, Intel Xeon).", "optB86b-vdW single point and bands in VASP, 2 runs (6 atoms): 129 to 131 s each on 8 vCPUs (AMD EPYC).", "optB86b-vdW single points in VASP, 2 runs (6 atoms): 181 to 262 s each on 8 vCPUs (AMD EPYC).", "LDA relaxation in VASP, 18 runs (3 to 6 atoms): 12 to 335 s each on 8 vCPUs (AMD EPYC, Intel Xeon).", "LDA single point and bands in VASP, 2 runs (6 atoms): 57 to 111 s each on 8 vCPUs (AMD EPYC).", "LDA single points in VASP, 2 runs (6 atoms): 158 to 229 s each on 8 vCPUs (AMD EPYC).", "HSE06-D3(BJ) single point in VASP, 4 runs (6 atoms): 847 to 1,883 s each on 32 vCPUs (AMD EPYC, Intel Xeon).", "r²SCAN+rVV10 single points with spin in VASP, 2 runs (6 atoms): 199 to 563 s each on 8 vCPUs (AMD EPYC, Intel Xeon).", "r²SCAN+rVV10 single points of the layers, together and alone, in VASP, 2 runs (6 atoms): 192 to 340 s each on 8 vCPUs (AMD EPYC)."]}